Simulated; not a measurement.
{"formula": "Pb2CdI6", "space_group": "P-31m", "property": "effective masses", "method": {"name": "r²SCAN+rVV10 without spin–orbit coupling or phonons, as the bare bands' conductivity masses, averaged over each edge's carriers at 300 K", "program": "The DFT code and BoltzTraP2 26.3.1", "known_error": "Without spin–orbit coupling, masses in compounds of Tl, Pb, Bi, Po or At can be far off, and in our tests on two lead chalcogenides were about four times the measured ones or more."}, "notes": ["A carrier's mass is the harmonic mean over directions.", "The distance to the next band is the least at one k-point, among the states within 0.1 eV of the edge.", "Spin–orbit coupling on its heavy atoms can change the masses markedly.", "Coordinates of k are in the reciprocal axes of the conventional cell.", "The remaining notes are on the crystal's structure and ground state.", "Without spin–orbit coupling, the gap in r²SCAN+rVV10 of a halide of Tl or Pb is typically about 10% too narrow.", "With spin–orbit coupling a gap in r²SCAN+rVV10 is usually too narrow, so it needn't be nearer the real one than the gap without."], "values": {"electron_mass_mₑ": 0.65, "electron_masses_by_direction_mₑ": {"in the ab plane": 0.58, "along c": 0.86}, "electron_density_of_states_mass_mₑ": 1.1, "effective_density_of_conduction_states_at_300_K_per_cm3": 2.9e+19, "conduction_bottom_at": "near k = (0.66, −0.33, 0.36)", "distance_to_the_next_conduction_band_eV": 0.42, "hole_mass_mₑ": 1.1, "hole_masses_by_direction_mₑ": {"in the ab plane": 1.1, "along c": 1.2}, "hole_density_of_states_mass_mₑ": 1.7, "effective_density_of_valence_states_at_300_K_per_cm3": 5.7e+19, "valence_top_at": "A", "distance_to_the_next_valence_band_eV": 0.01}, "structure": {"cell": {"a": 7.752, "c": 7.023}, "sites": [["Pb", "2c", "1/3", "2/3", 0], ["Cd", "1a", 0, 0, 0], ["I", "6k", 0.3127, 0, 0.2576]], "relaxed_in": "r²SCAN+rVV10", "starting_structure": "a calculated one, made by putting other elements into a structure from the Materials Project or the Crystallography Open Database and relaxing it with the learned potential PET-OMat"}, "ground_state": {"method": "r²SCAN+rVV10", "program": "dft", "energy_above_hull_meV_per_atom": 11, "magnetic_order": "none"}, "run_times": {"this_property": ["r²SCAN+rVV10 single point with band energies, 2 runs (9 atoms, 36 k-points): 10 s (bands at 1 k-point) and 18 s (bands at 24 k-points) on 4 vCPUs (Intel Xeon).", "r²SCAN+rVV10 single point with band energies, 5 runs (9 atoms, 36 k-points): from 21 s (bands at 255 k-points) to 39 s (bands at 320 k-points) on 16 vCPUs (Intel Xeon), summing to 2.2 min.", "BoltzTraP2, band interpolation and Boltzmann transport (9 atoms, 4 bands, 651 irreducible k-points): 10 s on 4 vCPUs (AMD EPYC).", "Together these used 39 vCPU-minutes."]}}